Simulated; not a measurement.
{"formula": "EuSn2P2", "space_group": "R-3m", "property": "electric field gradients and quadrupole couplings", "method": {"name": "r²SCAN+rVV10", "program": "dft", "known_error": "In our tests on 74 crystals, none a known magnet or with a U, 83 quadrupole couplings lay typically 10% from the measured ones, but small ones can be far off, and in four salts with nearly degenerate d orbitals Fe's Mössbauer splittings were mostly 1.6 to 3 times too large."}, "notes": ["The gradients are for atoms at rest. Vzz is the tensor's principal value of largest size. A coupling is the size of eQVzz/h, for the isotope's tabulated quadrupole moment Q (Stone, IAEA, INDC(NDS)-0833, 2021).", "Spin–orbit coupling is left out, which can move the gradients at and beside Eu and Sn. In our tests it moved some heavy elements' by next to nothing, and Bi's in Bi₂Se₃ by over half.", "We haven't compared a gradient at Eu with measurement, so the known error doesn't cover it.", "The gradients are those of the magnetic state, whose order, uneven filling of the orbitals or slight distortion can give a site a gradient or an asymmetry that the structure's symmetry forbids. Where it makes a site's atoms differ, the largest is given. An NQR line leaves out the hyperfine field of that order, which would split it.", "The remaining notes are on the crystal's structure and ground state.", "r²SCAN can make the volume of a compound of divalent Eu 5% too small."], "caution": "Some of these results are doubtful; see the notes after them.", "structure": {"cell": {"a": 4.088, "c": 25.778}, "sites": [["Eu", "3a", 0, 0, 0], ["Sn", "6c", 0, 0, 0.212], ["P", "6c", 0, 0, 0.4037]], "relaxed_in": "r²SCAN+rVV10", "starting_structure": "a calculated one from the Alexandria database"}, "values": {"sites": {"Eu": {"Vzz_1e21_V_per_m2": 2.7, "asymmetry": 0.0, "Vzz_axis": "along c", "isotope": "151Eu", "quadrupole_coupling_size_MHz": 58.9, "highest_NQR_line_MHz": 17.7}, "Sn": {"Vzz_1e21_V_per_m2": -7.09, "asymmetry": 0.0}, "P": {"Vzz_1e21_V_per_m2": -2.83, "asymmetry": 0.0}}}, "ground_state": {"method": "r²SCAN+rVV10", "program": "dft", "energy_above_hull_meV_per_atom": 0, "magnetic_order": "ferromagnetic", "kind_of_order_is_decided_in_this_method": false}, "notes_on_the_results": {"notes": ["At Sn and P, a coarser mesh of k-points may change the gradient by up to a quarter, or by 0.04 × 10²¹ V/m² where it is small.", "The remaining notes are on the crystal's structure and ground state.", "The magnetic order is undecided, since the lowest states are too close to rank with confidence.", "r²SCAN puts europium's filled 4f states too high, which often closes a gap, and then makes its magnetic order unreliable. In that functional the crystal's electrons nearly fill whole bands, so the real one may well be a semiconductor.", "Spin–orbit coupling takes the ground state's density of states at the Fermi level from 0.11 to 0.15 per eV per atom.", "r²SCAN+rVV10 can choose the wrong magnetic order in a metal."]}, "run_times": {"this_property": ["r²SCAN+rVV10 single point with electric field gradients, 2 runs (5 atoms, spin-polarised): 34 s (1,728 k-points) and 44 s (3,200 k-points) on 16 vCPUs (Intel Xeon)."]}}